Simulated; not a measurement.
{"formula": "Gd2SiO5", "space_group": "C2/c", "property": "electric field gradients and quadrupole couplings", "method": {"name": "r²SCAN", "program": "dft", "known_error": "In our tests on 74 crystals, none a known magnet or with a U, 83 quadrupole couplings lay typically 10% from the measured ones, but small ones can be far off, and in four salts with nearly degenerate d orbitals Fe's Mössbauer splittings were mostly 1.6 to 3 times too large."}, "notes": ["The gradients are for atoms at rest. Vzz is the tensor's principal value of largest size. A coupling is the size of eQVzz/h, for the isotope's tabulated quadrupole moment Q (Stone, IAEA, INDC(NDS)-0833, 2021). A site's number counts its element's sites in the structure's order.", "Spin–orbit coupling is left out, which can move the gradients at and beside Gd. In our tests it moved some heavy elements' by next to nothing, and Bi's in Bi₂Se₃ by over half.", "The gradient at Gd1 and Gd2 is less sure than the known error says: in our tests on three metals, Gd's was 0.4 to 1.6 times the measured one.", "The gradients are those of the magnetic state, whose order, uneven filling of the orbitals or slight distortion can give a site a gradient or an asymmetry that the structure's symmetry forbids. Where it makes a site's atoms differ, the largest is given. An NQR line leaves out the hyperfine field of that order, which would split it.", "The remaining notes are on the crystal's structure and ground state.", "The gap in r²SCAN is typically 20 to 30% too narrow, by our tests.", "r²SCAN can choose the wrong magnetic order, or give one to a crystal that really has none."], "caution": "Some of these results are doubtful; see the notes after them.", "structure": {"cell": {"a": 14.57, "b": 6.811, "c": 10.578, "beta": 122.15}, "sites": [["Gd", "8f", 0.0369, 0.246, 0.4641], ["Gd", "8f", 0.1422, 0.1253, 0.8338], ["Si", "8f", 0.1806, 0.4102, 0.3089], ["O", "8f", 0.0181, 0.0947, 0.8978], ["O", "8f", 0.0909, 0.4966, 0.6465], ["O", "8f", 0.1186, 0.2138, 0.3174], ["O", "8f", 0.1987, 0.4367, 0.9388], ["O", "8f", 0.2049, 0.1433, 0.6729]], "relaxed_in": "r²SCAN", "starting_structure": "a calculated one from the Open Quantum Materials Database"}, "values": {"sites": {"Gd1": {"Vzz_1e21_V_per_m2": 16.8, "asymmetry": 0.29, "isotope": "155Gd", "quadrupole_coupling_size_MHz": 515, "highest_NQR_line_MHz": 261}, "Gd2": {"Vzz_1e21_V_per_m2": 16.0, "asymmetry": 0.66, "isotope": "155Gd", "quadrupole_coupling_size_MHz": 491, "highest_NQR_line_MHz": 263}, "Si": {"Vzz_1e21_V_per_m2": -1.32, "asymmetry": 0.89}, "O1": {"Vzz_1e21_V_per_m2": 0.67, "asymmetry": 0.96, "Vzz_axis": "at 71° to its shortest bond (to Gd)", "isotope": "17O", "quadrupole_coupling_size_MHz": 0.417, "highest_NQR_line_MHz": 0.111}, "O2": {"Vzz_1e21_V_per_m2": 3.91, "asymmetry": 0.52, "Vzz_axis": "towards a neighbouring Si", "isotope": "17O", "quadrupole_coupling_size_MHz": 2.42, "highest_NQR_line_MHz": 0.693}, "O3": {"Vzz_1e21_V_per_m2": 3.53, "asymmetry": 0.44, "Vzz_axis": "towards a neighbouring Si", "isotope": "17O", "quadrupole_coupling_size_MHz": 2.19, "highest_NQR_line_MHz": 0.633}, "O4": {"Vzz_1e21_V_per_m2": 3.7, "asymmetry": 0.27, "Vzz_axis": "towards a neighbouring Si", "isotope": "17O", "quadrupole_coupling_size_MHz": 2.29, "highest_NQR_line_MHz": 0.677}, "O5": {"Vzz_1e21_V_per_m2": 4.63, "asymmetry": 0.44, "Vzz_axis": "towards a neighbouring Si", "isotope": "17O", "quadrupole_coupling_size_MHz": 2.87, "highest_NQR_line_MHz": 0.83}}}, "ground_state": {"method": "r²SCAN", "program": "dft", "energy_above_hull_meV_per_atom": 0, "magnetic_order": "antiferromagnetic"}, "notes_on_the_results": {"notes": ["By Löwdin's projections, O2's p orbital along the axis of Vzz holds 1.63 electrons, and the two across it 1.74 each on average; O4's p orbital along the axis of Vzz holds 1.64 electrons, and the two across it 1.73 each on average; O5's p orbital along the axis of Vzz holds 1.62 electrons, and the two across it 1.75 each on average. These counts move charge from anions to cations, so they compare only between sites with like neighbours, and to about 0.03 electron. In our tests an imbalance of under 0.2 electron followed the gradient poorly.", "Where the asymmetry is near 1, Vzz's sign and axis say little."]}, "run_times": {"this_property": ["r²SCAN single point with electric field gradients (32 atoms, 100 k-points, spin-polarised): 69 s on 16 vCPUs (AMD EPYC).", "r²SCAN single point (32 atoms, 100 k-points, spin-polarised): 2.1 min on 16 vCPUs (AMD EPYC).", "Together these used 53 vCPU-minutes."]}}